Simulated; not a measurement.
{"formula": "Ga(IO3)3", "space_group": "P6_3", "property": "infrared spectrum", "method": {"name": "r²SCAN, from the harmonic vibrations at Γ and the Born charges", "program": "dft", "known_error": "In our tests of r²SCAN on 200 measured infrared and Raman lines of 41 crystals, half of the frequencies were within 1.6% and nine in ten within 7%, soft ones worst, but no intensity was compared with a measurement."}, "notes": ["By symmetry, the optical modes are 13E2, seen in Raman spectra alone; 12A + 12E1, seen in both Raman and infrared spectra; and 13B, seen in neither.", "Only a few kinds of bond are examined in naming a mode's motion, so it may also stretch others.", "The lines are at their harmonic, transverse frequencies. Stability away from Γ wasn't calculated. Intensities are areas, averaged over directions and for a mole of the formula as it's written. A relative one has the largest as 100, and is null where symmetry forbids the line. Brackets give the direction of the field that is absorbed. Only the main shares of the kinetic energy are given.", "The values leave out spin–orbit coupling.", "The remaining notes are on the crystal's structure and ground state.", "The gap in r²SCAN is typically 20 to 30% too narrow, by our tests."], "structure": {"cell": {"a": 9.128, "c": 5.308}, "sites": [["Ga", "2b", "1/3", "2/3", 0], ["I", "6c", 0.0226, 0.3364, 0.642], ["O", "6c", 0.0482, 0.2207, 0.8928], ["O", "6c", 0.127, 0.5498, 0.7894], ["O", "6c", 0.1915, 0.7128, 0.2283]], "relaxed_in": "r²SCAN", "starting_structure": "a measured one from the Crystallography Open Database"}, "values": {"infrared_active_lines": 24, "strongest_line_cm-1": 694, "its_intensity_km_per_mol": 2391, "total_intensity_km_per_mol": 7778, "highest_polar_longitudinal_frequency_cm-1": 843, "lines": [{"frequency_cm-1": 70, "symmetry": "E1 (⊥ c)", "relative_intensity": 0, "raman_active": true, "kinetic_energy": "I 69%, O 29%"}, {"frequency_cm-1": 73, "symmetry": "B", "relative_intensity": null, "raman_active": false, "kinetic_energy": "I 68%, O 18%"}, {"frequency_cm-1": 73, "symmetry": "A (∥ c)", "relative_intensity": 0, "raman_active": true, "kinetic_energy": "I 56%, O 32%"}, {"frequency_cm-1": 81, "symmetry": "E2", "relative_intensity": null, "raman_active": true, "kinetic_energy": "I 69%, O 23%"}, {"frequency_cm-1": 90, "symmetry": "E2", "relative_intensity": null, "raman_active": true, "kinetic_energy": "I 71%, O 27%"}, {"frequency_cm-1": 104, "symmetry": "B", "relative_intensity": null, "raman_active": false, "kinetic_energy": "I 41%, O 36%, Ga 23%"}, {"frequency_cm-1": 118, "symmetry": "A (∥ c)", "relative_intensity": 0, "raman_active": true, "kinetic_energy": "I 46%, O 44%"}, {"frequency_cm-1": 124, "symmetry": "E1 (⊥ c)", "relative_intensity": 0, "raman_active": true, "kinetic_energy": "I 70%, O 27%"}, {"frequency_cm-1": 126, "symmetry": "E2", "relative_intensity": null, "raman_active": true, "kinetic_energy": "I 74%, O 25%"}, {"frequency_cm-1": 137, "symmetry": "A (∥ c)", "relative_intensity": 0, "raman_active": true, "kinetic_energy": "I 54%, O 43%"}, {"frequency_cm-1": 153, "symmetry": "B", "relative_intensity": null, "raman_active": false, "kinetic_energy": "I 75%, O 20%"}, {"frequency_cm-1": 165, "symmetry": "B", "relative_intensity": null, "raman_active": false, "kinetic_energy": "O 54%, I 39%"}, {"frequency_cm-1": 167, "symmetry": "E2", "relative_intensity": null, "raman_active": true, "kinetic_energy": "O 89%"}, {"frequency_cm-1": 168, "symmetry": "E1 (⊥ c)", "relative_intensity": 3, "raman_active": true, "kinetic_energy": "O 80%, I 16%"}, {"frequency_cm-1": 201, "symmetry": "E2", "relative_intensity": null, "raman_active": true, "kinetic_energy": "O 63%, Ga 29%"}, {"frequency_cm-1": 202, "symmetry": "E1 (⊥ c)", "relative_intensity": 2, "raman_active": true, "kinetic_energy": "O 59%, Ga 28%"}, {"frequency_cm-1": 212, "symmetry": "A (∥ c)", "relative_intensity": 0, "raman_active": true, "kinetic_energy": "O 57%, Ga 32%"}, {"frequency_cm-1": 214, "symmetry": "B", "relative_intensity": null, "raman_active": false, "kinetic_energy": "O 90%"}, {"frequency_cm-1": 219, "symmetry": "E2", "relative_intensity": null, "raman_active": true, "kinetic_energy": "O 63%, Ga 33%"}, {"frequency_cm-1": 228, "symmetry": "E1 (⊥ c)", "relative_intensity": 20, "raman_active": true, "kinetic_energy": "O 84%"}, {"frequency_cm-1": 235, "symmetry": "B", "relative_intensity": null, "raman_active": false, "kinetic_energy": "O 81%, I 17%"}, {"frequency_cm-1": 240, "symmetry": "A (∥ c)", "relative_intensity": 2, "raman_active": true, "kinetic_energy": "O 79%, Ga 16%"}, {"frequency_cm-1": 256, "symmetry": "E2", "relative_intensity": null, "raman_active": true, "kinetic_energy": "O 78%, I 16%"}, {"frequency_cm-1": 259, "symmetry": "E1 (⊥ c)", "relative_intensity": 24, "raman_active": true, "kinetic_energy": "O 55%, Ga 37%"}, {"frequency_cm-1": 261, "symmetry": "B", "relative_intensity": null, "raman_active": false, "kinetic_energy": "O 60%, Ga 33%"}, {"frequency_cm-1": 272, "symmetry": "A (∥ c)", "relative_intensity": 0, "raman_active": true, "kinetic_energy": "O 84%"}, {"frequency_cm-1": 313, "symmetry": "A (∥ c)", "relative_intensity": 24, "raman_active": true, "kinetic_energy": "O 85%"}, {"frequency_cm-1": 327, "symmetry": "E1 (⊥ c)", "relative_intensity": 7, "raman_active": true, "kinetic_energy": "O 87%"}, {"frequency_cm-1": 344, "symmetry": "B", "relative_intensity": null, "raman_active": false, "kinetic_energy": "O 92%"}, {"frequency_cm-1": 352, "symmetry": "E2", "relative_intensity": null, "raman_active": true, "kinetic_energy": "O 86%"}, {"frequency_cm-1": 394, "symmetry": "B", "relative_intensity": null, "raman_active": false, "kinetic_energy": "O 89%"}, {"frequency_cm-1": 403, "symmetry": "E2", "relative_intensity": null, "raman_active": true, "kinetic_energy": "O 90%"}, {"frequency_cm-1": 405, "symmetry": "E1 (⊥ c)", "relative_intensity": 17, "raman_active": true, "kinetic_energy": "O 95%"}, {"frequency_cm-1": 408, "symmetry": "A (∥ c)", "relative_intensity": 0, "raman_active": true, "kinetic_energy": "O 90%"}, {"frequency_cm-1": 463, "symmetry": "A (∥ c)", "relative_intensity": 20, "raman_active": true, "kinetic_energy": "O 88%"}, {"frequency_cm-1": 467, "symmetry": "E2", "relative_intensity": null, "raman_active": true, "kinetic_energy": "O 86%"}, {"frequency_cm-1": 471, "symmetry": "E1 (⊥ c)", "relative_intensity": 17, "raman_active": true, "kinetic_energy": "O 88%"}, {"frequency_cm-1": 486, "symmetry": "B", "relative_intensity": null, "raman_active": false, "kinetic_energy": "O 86%"}, {"frequency_cm-1": 666, "symmetry": "E2", "relative_intensity": null, "raman_active": true, "kinetic_energy": "O 91%", "motion": "stretches I–O"}, {"frequency_cm-1": 694, "symmetry": "E1 (⊥ c)", "relative_intensity": 100, "raman_active": true, "kinetic_energy": "O 91%", "motion": "stretches I–O"}, {"frequency_cm-1": 710, "symmetry": "A (∥ c)", "relative_intensity": 16, "raman_active": true, "kinetic_energy": "O 92%", "motion": "stretches I–O"}, {"frequency_cm-1": 724, "symmetry": "B", "relative_intensity": null, "raman_active": false, "kinetic_energy": "O 93%", "motion": "stretches I–O"}, {"frequency_cm-1": 731, "symmetry": "E2", "relative_intensity": null, "raman_active": true, "kinetic_energy": "O 90%", "motion": "stretches I–O"}, {"frequency_cm-1": 746, "symmetry": "E1 (⊥ c)", "relative_intensity": 40, "raman_active": true, "kinetic_energy": "O 91%", "motion": "stretches I–O"}, {"frequency_cm-1": 801, "symmetry": "A (∥ c)", "relative_intensity": 9, "raman_active": true, "kinetic_energy": "O 94%", "motion": "stretches I–O"}, {"frequency_cm-1": 811, "symmetry": "E1 (⊥ c)", "relative_intensity": 14, "raman_active": true, "kinetic_energy": "O 90%", "motion": "stretches I–O"}, {"frequency_cm-1": 822, "symmetry": "B", "relative_intensity": null, "raman_active": false, "kinetic_energy": "O 91%", "motion": "stretches I–O"}, {"frequency_cm-1": 825, "symmetry": "A (∥ c)", "relative_intensity": 8, "raman_active": true, "kinetic_energy": "O 88%", "motion": "stretches I–O"}, {"frequency_cm-1": 830, "symmetry": "E2", "relative_intensity": null, "raman_active": true, "kinetic_energy": "O 90%", "motion": "stretches I–O"}, {"frequency_cm-1": 833, "symmetry": "B", "relative_intensity": null, "raman_active": false, "kinetic_energy": "O 91%", "motion": "stretches I–O"}]}, "ground_state": {"method": "r²SCAN", "program": "dft", "energy_above_hull_meV_per_atom": 0, "magnetic_order": "none"}, "notes_on_the_results": {"notes": ["The Born charges, as means over directions and each element's atoms, are 3.78 for Ga, 3.84 for I and −1.70 for O. A line's dipole needn't follow from the mean Born charges, since their principal values run from 2.89 to 4.75 for I and from −3.24 to −0.74 for O."]}, "run_times": {"this_property": ["r²SCAN DFPT Γ-point phonons, permittivity and Born charges with their ground state (26 atoms, 45 k-points, further k-points of its own for the field's response): 76 s on 16 vCPUs (AMD EPYC)."]}}